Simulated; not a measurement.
{"formula": "V3Ir3Pt2", "space_group": "Immm", "property": "electric field gradients and quadrupole couplings", "method": {"name": "r²SCAN", "program": "dft", "known_error": "These runs use the DFT code's usual PAW data, as the ground state did."}, "notes": ["The gradients are for atoms at rest. Vzz is the tensor's principal value of largest size. A coupling is the size of eQVzz/h, for the isotope's tabulated quadrupole moment Q (Stone, IAEA, INDC(NDS)-0833, 2021). A site's number counts its element's sites in the structure's order.", "Spin–orbit coupling is left out, which can move the gradients at and beside Ir and Pt. In our tests it moved some heavy elements' by next to nothing, and Bi's in Bi₂Se₃ by over half.", "We haven't compared a gradient at Pt with measurement, so the known error doesn't cover it.", "The gradients are those of the magnetic state, whose order, uneven filling of the orbitals or slight distortion can give a site a gradient or an asymmetry that the structure's symmetry forbids. Where it makes a site's atoms differ, the largest is given. An NQR line leaves out the hyperfine field of that order, which would split it."], "caution": "Some of these results are doubtful; see the notes after them.", "values": {"sites": {"V1": {"Vzz_1e21_V_per_m2": 1.84, "asymmetry": 0.6, "isotope": "51V", "quadrupole_coupling_size_MHz": 2.31, "highest_NQR_line_MHz": 0.476}, "V2": {"Vzz_1e21_V_per_m2": 0.33, "asymmetry": 0.29, "isotope": "51V", "quadrupole_coupling_size_MHz": 0.416, "highest_NQR_line_MHz": 0.088}, "Ir1": {"Vzz_1e21_V_per_m2": 7.99, "asymmetry": 0.7, "Vzz_axis": "along a", "isotope": "191Ir", "quadrupole_coupling_size_MHz": 158, "highest_NQR_line_MHz": 85.0}, "Ir2": {"Vzz_1e21_V_per_m2": 10.1, "asymmetry": 0.46, "Vzz_axis": "along a", "isotope": "191Ir", "quadrupole_coupling_size_MHz": 198, "highest_NQR_line_MHz": 103}, "Pt": {"Vzz_1e21_V_per_m2": -2.38, "asymmetry": 0.35}}}, "structure": {"cell": {"a": 3.735, "b": 3.836, "c": 15.596}, "sites": [["V", "2a", 0, 0, 0], ["V", "4j", 0.5, 0, 0.379], ["Ir", "2c", 0.5, 0.5, 0], ["Ir", "4j", 0.5, 0, 0.1216], ["Pt", "4i", 0, 0, 0.2528]], "relaxed_in": "r²SCAN", "starting_structure": "a calculated one from the Alexandria database"}, "ground_state": {"method": "r²SCAN", "program": "dft", "energy_above_hull_meV_per_atom": 95, "magnetic_order": "antiferromagnetic", "kind_of_order_is_decided_in_this_method": false}, "notes_on_the_results": {"notes": ["By Löwdin's projections in the DFT code, Ir1's d orbitals hold 7.91 electrons, and dxy + dx²−y² − (dxz + dyz)/2 − dz² is −0.04, with z along the axis of Vzz; Ir2's d orbitals hold 7.97 electrons, and dxy + dx²−y² − (dxz + dyz)/2 − dz² is −0.04, with z along the axis of Vzz. These counts move charge from anions to cations, so they compare only between sites with like neighbours, and to about 0.03 electron. A positive imbalance makes Vzz more positive, but uneven p orbitals, which aren't counted, often outweigh it.", "The gradient at Pt is what is left of large parts that cancel.", "The gradient at Ir1 and Ir2 is less sure than the known error says.", "At V1, V2 and Pt, a coarser mesh of k-points may change the gradient by up to a quarter, or by 0.04 × 10²¹ V/m² where it is small.", "The remaining notes are on the crystal's structure and ground state.", "The magnetic order is undecided, since the lowest states are too close to rank with confidence. Only some starts reach its moments, and DFT often gives such a metal moments that the real one lacks, so this one's may not be real."]}, "run_times": {"this_property": ["r²SCAN single point with electric field gradients (16 atoms, 858 k-points, spin-polarised): 1.9 min on 16 vCPUs (Intel Xeon).", "r²SCAN single point with electric field gradients on a coarser k-mesh as a check (16 atoms, 392 k-points, spin-polarised): 58 s on 16 vCPUs (Intel Xeon).", "r²SCAN single point (16 atoms, 400 k-points, spin-polarised): 82 s on 16 vCPUs (AMD EPYC).", "Together these used 67 vCPU-minutes."]}}